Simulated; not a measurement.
{"formula": "MoPt", "space_group": "Pmma", "property": "relaxed structure and ground state", "method": {"name": "r²SCAN", "program": "ABINIT 10.8.3", "in_general": "The crystal is relaxed with density functional theory in ABINIT, a plane-wave PAW code, using r²SCAN, a meta-GGA functional, with spin. DFT starts from a learned potential's guess (PET-MAD or PET-OMat) where that lies near the starting structure, and from the starting structure too where the guess goes far. A few collinear magnetic orders are tried wherever a moment survives, and the relaxation keeps the starting symmetry unless such an order lowers it. All this is at 0 K, for perfectly ordered crystals, without zero-point energy, spin–orbit coupling, a Hubbard U or long-range dispersion forces. ABINIT's PAW files are the JTH set, which was made with PBE."}, "values": {"volume_Å3_per_atom": 15.21, "density_g_per_cm3": 15.89, "formation_energy_eV_per_atom": -0.346, "band_gap_eV": 0.0, "magnetic_order": "none"}, "structure": {"cell": {"a": 4.484, "b": 2.737, "c": 4.958}, "sites": [["Mo", "2e", 0.25, 0, 0.1625], ["Pt", "2f", 0.25, 0.5, 0.6638]], "relaxed_in": "r²SCAN", "starting_structure": "a calculated one from the Materials Project", "before_relaxation": {"space_group": "Pmma", "cell": {"a": 4.477, "b": 2.734, "c": 4.958}, "sites": [["Mo", "2e", 0.25, 0, 0.1618], ["Pt", "2f", 0.25, 0.5, 0.6627]]}}, "notes_on_the_results": {"notes": ["Relaxed MoPt: space group Pmma, 4 atoms in the primitive cell, 15.21 Å³ per atom, 15.89 g/cm³", "Neighbours: Mo has 4 Mo (2 at 2.74 and 2 at 2.76 Å) and 8 Pt (4 at 2.76, 2 at 2.83 and 2 at 2.84 Å) [anticuboctahedron]. Pt has 4 Pt (2 at 2.74 and 2 at 2.77 Å) and 8 Mo (4 at 2.76, 2 at 2.83 and 2 at 2.84 Å) [anticuboctahedron].", "Formation energy: −0.346 eV per atom, from bcc Mo (space group Im-3m) and fcc Pt (space group Fm-3m).", "Magnetism: no moments. No lower state came from starting with parallel or opposed spins.", "Band gap (r²SCAN): none, so it is a metal. The density of states at the Fermi level, averaged over about 0.1 eV, is 0.72 per eV per atom."]}, "run_times": {"this_calculation": ["ABINIT, r²SCAN single point, 9 runs (light settings): from 58 s (4 atoms, 400 k-points) to 5.5 min (8 atoms, 192 k-points, spin-polarised) on 16 vCPUs, summing to 25 min.", "The learned potential PET-OMat, finite-difference Hessian to precondition DFT's relaxation, 2 runs (4 atoms): 10 s each on 4 vCPUs (AMD EPYC).", "ABINIT, r²SCAN relaxation, 2 runs (4 atoms, 2 steps): 2.8 min (320 k-points) and 5.5 min (1,800 k-points) on 16 vCPUs (AMD EPYC).", "ABINIT, r²SCAN single point with band energies (4 atoms, 672 k-points, bands at 315 k-points): 3.4 min on 16 vCPUs (AMD EPYC).", "Together these used 9.7 vCPU-hours."]}}